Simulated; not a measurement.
{"material": "amorphous SiO₂/largely crystalline HfO₂ with an oxide layer of 50% Rb and 50% Ta", "family": "dipole layers between amorphous silica and largely crystalline hafnia", "design": {"dopant": "Rb", "codopant": "Ta", "share": 50}, "added_cations_1e14_per_cm2": {"Rb": 3.63, "Ta": 3.63}, "method": "Learned potentials made this structure. NEP89 quenched the two films, and PET-MAD relaxed them, and then, with every mass set to 25 u, melted the middle of the stack at 5000 K, held it at 3200 K for 4.5 ps, cooled it to 1400 K in 9 ps and then to 100 K, and relaxed it. r²SCAN at 500 eV (PAW, Γ point, dipole correction) then relaxed it for up to 12 steps, towards 0.12 eV/Å. Atoms tagged 0 stayed where the potentials put them, and those tagged 2 moved as one body. The undoped stacks' and crystalline oxides' values were calculated beforehand in the DFT code, with the same PAW files. A threshold shift is the vacuum step of a blank, which is the same stack with a layer of HfO₂, less this stack's.", "check_against_measurements": "This method missed its check: for six elements, differences between mean shifts were 0.32 V off, where 0.25 was allowed and predicting no change gives 0.44. That supports a large change's direction, and not its size. The other quantities are unchecked. No measured shift was compared for Rb.", "limits": "There is no silicon channel, gate metal or fixed charge, and the layer was put at the interface by hand. The potentials have no explicit long-range electrostatics. PET-MAD's energies favour large dipoles more than r²SCAN's do, so it probably exaggerates differences between layers. The slab's free faces can set its gap. The melt's height is fixed by an assumed volume for each oxide, which the added thickness mostly repeats.", "note": "This is one small glass. Its step scatters from glass to glass by 0.6 to 1.2 V, depending on the layer, so only the mean of many is a prediction. A state's shares are as the DFT code divides it among the atoms, and another division would give other shares.", "zero_of_the_shifts": "The blank only adds HfO₂ to HfO₂, which should shift nothing, yet its vacuum step lies 0.26 ± 0.05 V from that of the stack with no layer, for an unknown cause. So the zero of these shifts is unsure by about that much, and those from the blank were mostly more negative than the measured ones.", "threshold_shift_of_all_cells_V": {"mean": -1.18, "standard_error": 0.084, "cells": 128, "mean_from_the_stack_with_no_layer": -0.916}, "r2SCAN": {"vacuum_step_hafnia_less_silica_eV": -1.698, "slab_gap_eV": 2.807, "highest_filled_state_shares": {"Si": 0.05, "O": 0.94, "Hf": 0.0, "Ta": 0.0, "Rb": 0.01}, "lowest_empty_state_shares": {"Si": 0.02, "O": 0.36, "Hf": 0.03, "Ta": 0.59, "Rb": 0.0}, "threshold_shift_V": -0.323, "largest_force_left_eV_per_angstrom": 0.117, "dopants": {"Rb": {"effective_coordination_number": 5.9, "oxygen_bond_angstrom": 2.976, "share_of_its_oxygens_on_Si": 0.68, "share_of_its_oxygens_on_Hf": 0.36}, "Ta": {"effective_coordination_number": 5.06, "oxygen_bond_angstrom": 1.948, "share_of_its_oxygens_on_Si": 0.28, "share_of_its_oxygens_on_Hf": 0.61}}, "Si_O_Si_bridges": 43, "oxygens_on_one_Si": 11, "O_O_bonds": 0}, "structure_from_the_learned_potentials": {"cell_angstrom": [10.5, 10.5, 29.0], "elements": "Si O O Si O O Si O O O O O O O O O O O Si Si O Si O O O O Si Si O O Si O O Si Si O Si O Si Si O O O O Si Si O O O O O O O Si Si O O O Si Si Si O O Si O O O Si O O O Si O Hf Hf O Hf O O O Hf O O Hf O O O O O O Hf Hf Hf O O O O Hf O Hf Hf O O Hf Hf O O Hf O Hf Hf O Hf O Hf O Hf O O O O O Hf O O Hf O O O Hf O O O O O O O O O O O Hf O Hf Ta O O Rb O O O Rb Rb Ta Rb O Ta Ta O O O O O O", "tags": "11011001011100100110111101100100010001010000011110010010001101101000101011122212211221222112121122221112122112222112111122112212112121122122111211111111111111111111", "positions_angstrom": [[3.992, 8.141, 9.91], [3.709, 6.508, 9.74], [6.627, 9.704, 5.285], [1.124, 0.821, 11.068], [7.539, 4.507, 10.177], [6.718, 4.893, 7.478], [4.509, 2.993, 8.192], [5.864, 2.946, 9.081], [7.6, 8.615, 7.576], [9.324, 5.8, 11.514], [8.07, 8.206, 15.001], [5.572, 7.938, 9.313], [5.556, 5.339, 5.141], [1.045, 4.351, 5.802], [7.525, 1.159, 12.143], [8.348, 3.036, 8.142], [1.243, 9.675, 5.416], [7.237, 2.469, 15.239], [8.864, 4.29, 11.122], [0.204, 8.68, 6.192], [5.07, 0.203, 12.024], [6.634, 10.375, 11.639], [6.562, 2.356, 17.776], [2.368, 8.394, 9.398], [4.457, 6.346, 7.261], [6.984, 10.02, 10.077], [3.708, 9.794, 12.179], [7.862, 9.688, 6.361], [9.864, 2.401, 6.105], [1.621, 4.767, 10.318], [4.021, 10.445, 8.301], [7.293, 3.114, 5.693], [2.915, 6.08, 5.168], [0.941, 3.501, 9.743], [3.371, 5.82, 8.324], [4.822, 3.277, 6.612], [7.117, 3.914, 8.722], [2.58, 6.284, 16.88], [1.555, 5.878, 6.058], [8.313, 8.918, 13.561], [3.652, 4.265, 8.741], [3.831, 10.454, 5.181], [1.917, 5.953, 7.639], [3.85, 1.557, 8.391], [6.113, 4.17, 6.14], [0.433, 7.313, 18.921], [7.02, 9.124, 12.609], [0.087, 7.757, 10.272], [4.18, 9.866, 9.746], [1.891, 1.73, 6.034], [5.171, 9.845, 7.32], [1.66, 2.164, 10.409], [8.015, 0.734, 6.85], [0.844, 2.901, 6.538], [9.252, 7.363, 11.07], [9.223, 9.119, 5.683], [2.683, 10.059, 7.466], [0.941, 3.118, 8.152], [0.855, 8.84, 9.311], [7.021, 8.6, 9.175], [2.395, 0.167, 5.979], [3.915, 8.302, 11.571], [9.325, 8.083, 12.566], [8.362, 2.306, 6.671], [0.496, 10.281, 10.022], [4.749, 7.971, 5.262], [0.517, 7.113, 5.8], [4.431, 6.442, 5.647], [8.026, 7.669, 10.083], [0.293, 8.938, 7.799], [9.887, 3.408, 10.28], [5.069, 9.499, 5.72], [3.452, 9.39, 19.018], [6.839, 2.078, 19.836], [9.111, 10.271, 18.544], [3.708, 9.01, 22.039], [4.825, 7.261, 22.328], [6.19, 0.258, 23.8], [9.978, 7.082, 20.197], [3.706, 5.515, 22.04], [4.823, 0.26, 22.326], [10.26, 3.9, 20.133], [8.662, 3.51, 12.566], [7.489, 9.004, 23.429], [3.708, 2.012, 22.038], [7.488, 4.031, 19.806], [8.958, 5.507, 22.04], [6.234, 2.004, 21.842], [8.633, 0.254, 23.851], [8.158, 8.557, 18.06], [6.915, 9.186, 16.476], [2.24, 9.008, 23.433], [9.05, 5.223, 19.128], [3.384, 3.762, 23.852], [1.997, 7.414, 19.408], [5.058, 3.524, 20.235], [8.633, 3.753, 23.85], [4.823, 3.763, 22.326], [8.638, 7.256, 23.857], [7.485, 2.004, 23.426], [4.018, 0.791, 18.572], [10.407, 0.251, 20.182], [8.793, 4.238, 17.374], [2.237, 2.011, 23.428], [3.702, 7.455, 18.107], [0.941, 3.761, 23.802], [8.96, 9.004, 22.039], [1.686, 9.554, 19.931], [3.975, 2.518, 17.473], [10.077, 7.256, 22.331], [10.073, 3.756, 22.327], [0.988, 8.999, 21.849], [7.488, 5.505, 23.429], [2.204, 0.708, 15.888], [6.712, 8.412, 19.619], [3.389, 7.263, 23.859], [0.449, 2.195, 19.381], [7.465, 6.54, 19.49], [4.547, 1.372, 14.729], [5.168, 0.7, 20.086], [6.236, 9.002, 21.845], [6.196, 7.256, 23.802], [3.207, 4.429, 16.919], [8.783, 1.897, 19.019], [6.191, 3.759, 23.8], [2.237, 5.511, 23.432], [10.424, 1.3, 17.474], [0.984, 2.004, 21.844], [3.249, 8.766, 16.538], [8.488, 2.359, 16.898], [6.235, 5.506, 21.844], [2.116, 3.593, 15.328], [0.986, 5.505, 21.846], [10.488, 1.273, 12.221], [7.522, 10.348, 19.77], [3.384, 0.262, 23.85], [8.957, 2.003, 22.036], [9.949, 2.25, 15.037], [0.946, 7.255, 23.807], [0.942, 0.26, 23.801], [8.104, 0.262, 16.795], [5.821, 5.286, 19.759], [5.005, 7.249, 20.167], [10.074, 0.255, 22.327], [3.978, 10.01, 15.361], [4.578, 5.504, 18.181], [8.942, 10.378, 13.933], [0.683, 8.048, 15.611], [1.477, 3.221, 17.781], [3.237, 9.466, 13.708], [10.391, 6.269, 17.868], [4.08, 3.069, 11.608], [7.437, 5.368, 14.848], [5.443, 2.353, 16.047], [1.914, 6.458, 12.114], [2.179, 1.018, 19.425], [1.16, 2.192, 16.095], [9.016, 1.696, 13.27], [2.423, 0.184, 11.761], [0.35, 8.94, 18.462], [5.202, 0.27, 16.922], [5.549, 9.064, 15.016], [4.873, 4.111, 15.701], [5.677, 8.274, 17.866]]}, "structure_after_r2SCAN": {"cell_angstrom": [10.5, 10.5, 29.0], "elements": "Si O O Si O O Si O O O O O O O O O O O Si Si O Si O O O O Si Si O O Si O O Si Si O Si O Si Si O O O O Si Si O O O O O O O Si Si O O O Si Si Si O O Si O O O Si O O O Si O Hf Hf O Hf O O O Hf O O Hf O O O O O O Hf Hf Hf O O O O Hf O Hf Hf O O Hf Hf O O Hf O Hf Hf O Hf O Hf O Hf O O O O O Hf O O Hf O O O Hf O O O O O O O O O O O Hf O Hf Ta O O Rb O O O Rb Rb Ta Rb O Ta Ta O O O O O O", "tags": "11011001011100100110111101100100010001010000011110010010001101101000101011122212211221222112121122221112122112222112111122112212112121122122111211111111111111111111", "positions_angstrom": [[4.037, 8.097, 9.865], [3.734, 6.465, 9.749], [6.627, 9.704, 5.285], [1.13, 0.701, 11.093], [7.557, 4.504, 10.169], [6.718, 4.893, 7.478], [4.509, 2.993, 8.192], [5.865, 2.948, 9.079], [7.6, 8.615, 7.576], [9.341, 5.766, 11.501], [8.407, 8.058, 14.77], [5.614, 7.91, 9.303], [5.556, 5.339, 5.141], [1.045, 4.351, 5.802], [7.598, 1.127, 12.078], [8.348, 3.036, 8.142], [1.243, 9.675, 5.416], [7.744, 2.245, 14.917], [8.892, 4.258, 11.085], [0.204, 8.68, 6.192], [5.182, 0.117, 11.962], [6.742, 10.33, 11.563], [7.057, 2.234, 17.498], [2.445, 8.341, 9.284], [4.457, 6.346, 7.261], [7.043, 10.016, 9.99], [3.794, 9.754, 12.073], [7.862, 9.688, 6.361], [9.864, 2.401, 6.105], [1.718, 4.55, 10.472], [4.021, 10.445, 8.301], [7.293, 3.114, 5.693], [2.915, 6.08, 5.168], [0.971, 3.387, 9.758], [3.371, 5.82, 8.324], [4.822, 3.277, 6.612], [7.117, 3.914, 8.722], [3.078, 6.154, 16.58], [1.555, 5.878, 6.058], [8.533, 8.862, 13.365], [3.652, 4.265, 8.741], [3.831, 10.454, 5.181], [1.917, 5.953, 7.639], [3.85, 1.557, 8.391], [6.113, 4.17, 6.14], [0.902, 7.158, 18.622], [7.211, 9.045, 12.448], [0.188, 7.487, 10.062], [4.188, 9.848, 9.743], [1.891, 1.73, 6.034], [5.171, 9.845, 7.32], [1.626, 1.967, 10.275], [8.015, 0.734, 6.85], [0.844, 2.901, 6.538], [9.36, 7.289, 10.934], [9.223, 9.119, 5.683], [2.683, 10.059, 7.466], [0.941, 3.118, 8.152], [0.912, 8.72, 9.27], [7.06, 8.576, 9.151], [2.395, 0.167, 5.979], [3.947, 8.243, 11.513], [9.58, 8.122, 12.349], [8.362, 2.306, 6.671], [0.516, 10.041, 10.16], [4.749, 7.971, 5.262], [0.517, 7.113, 5.8], [4.431, 6.442, 5.647], [8.1, 7.651, 10.02], [0.293, 8.938, 7.799], [9.902, 3.382, 10.234], [5.069, 9.499, 5.72], [3.956, 9.236, 18.816], [7.329, 1.923, 19.562], [9.584, 10.12, 18.288], [4.196, 8.853, 21.759], [5.314, 7.104, 22.048], [6.679, 0.101, 23.52], [10.461, 6.929, 19.912], [4.195, 5.358, 21.76], [5.312, 0.103, 22.045], [10.74, 3.748, 19.865], [8.704, 3.488, 12.525], [7.977, 8.847, 23.149], [4.196, 1.855, 21.758], [7.967, 3.879, 19.544], [9.447, 5.35, 21.76], [6.723, 1.847, 21.562], [9.122, 0.097, 23.571], [8.61, 8.423, 17.793], [7.338, 9.086, 16.241], [2.729, 8.851, 23.153], [9.526, 5.076, 18.878], [3.872, 3.605, 23.572], [2.461, 7.257, 19.122], [5.532, 3.374, 19.957], [9.121, 3.596, 23.57], [5.311, 3.606, 22.046], [9.126, 7.099, 23.577], [7.974, 1.846, 23.146], [4.473, 0.639, 18.312], [10.894, 0.091, 19.918], [9.241, 4.102, 17.132], [2.726, 1.854, 23.148], [4.175, 7.309, 17.853], [1.43, 3.604, 23.522], [9.448, 8.847, 21.759], [2.165, 9.39, 19.656], [4.472, 2.391, 17.212], [10.566, 7.099, 22.051], [10.562, 3.598, 22.046], [1.477, 8.842, 21.568], [7.977, 5.348, 23.149], [2.693, 0.62, 15.746], [7.181, 8.264, 19.346], [3.878, 7.106, 23.579], [0.938, 2.043, 19.128], [7.937, 6.39, 19.19], [5.006, 1.227, 14.519], [5.64, 0.559, 19.803], [6.725, 8.845, 21.564], [6.684, 7.099, 23.522], [3.694, 4.302, 16.637], [9.269, 1.75, 18.773], [6.68, 3.602, 23.52], [2.726, 5.354, 23.152], [10.912, 1.157, 17.253], [1.473, 1.847, 21.564], [3.653, 8.668, 16.375], [9.007, 2.215, 16.666], [6.724, 5.349, 21.564], [2.591, 3.47, 15.066], [1.474, 5.348, 21.566], [10.536, 1.235, 12.202], [8.0, 10.204, 19.523], [3.872, 0.105, 23.57], [9.446, 1.846, 21.756], [10.365, 2.174, 14.903], [1.435, 7.098, 23.527], [1.431, 0.103, 23.521], [8.564, 0.141, 16.583], [6.301, 5.13, 19.482], [5.484, 7.086, 19.896], [10.562, 0.098, 22.046], [4.385, 9.873, 15.163], [5.058, 5.354, 17.902], [9.03, 10.33, 13.843], [1.106, 7.991, 15.332], [1.962, 3.104, 17.535], [3.431, 9.377, 13.628], [10.856, 6.111, 17.576], [3.98, 3.013, 11.617], [7.875, 5.296, 14.66], [5.904, 2.213, 15.811], [1.987, 6.399, 12.097], [2.65, 0.855, 19.161], [1.615, 2.09, 15.859], [9.019, 1.678, 13.261], [2.489, 0.165, 11.79], [0.817, 8.782, 18.18], [5.694, 0.139, 16.692], [5.921, 8.905, 14.804], [5.37, 3.967, 15.424], [6.131, 8.126, 17.607]]}, "run_times": ["melt and quench of 2 cells with the learned potential PET-MAD, 64 runs (164 atoms): 2,657 to 6,683 s each on 4 vCPUs (AMD EPYC, Intel Xeon).", "r²SCAN relaxation, 128 runs (164 atoms): 102 to 1,099 s each on 16 vCPUs (AMD EPYC, Intel Xeon).", "HSE06 single point, 4 runs (164 atoms): 450 to 1,037 s each on 16 vCPUs (AMD EPYC, Intel Xeon)."]}